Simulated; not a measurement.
{"formula": "K2CdSb(SH)S3", "space_group": "P-1", "property": "phonon spectrum", "method": {"name": "harmonic phonons by finite displacements in r²SCAN+rVV10", "program": "The DFT code for the forces and phonopy 4.13 for the interpolation, with our own scripts for the force constants and sums", "known_error": "In our tests of r²SCAN on insulators without moments, the highest optical frequency at Γ, without any longitudinal shift, was typically 1.3% from the measured one (91 crystals) and the entropy at 298 K 1.2% (62), with nine in ten within about 6 and 4%, but one soft polar mode was 30% too low."}, "notes": ["The force constants are from frozen waves at 8 distinct wavevectors, on a superlattice that is at least 14 Å across.", "The LO–TO splitting is from Born charges and ε∞ found by perturbation theory with r²SCAN.", "The sums over the modes are given whether or not the crystal survives to each temperature, and leave out anharmonicity and thermal expansion.", "An instability between the calculated wavevectors could be missed, as could a weak one to a uniform strain.", "The Debye temperature is that of a Debye spectrum with the same mean frequency, and can lie far from the usual one, which rests on the sound waves.", "The dispersion's lines are in the reciprocal axes of the conventional cell, and run from Γ up to the wave that doubles the primitive cell. A point with * is interpolated, which is least sure for the lowest branches, and can make a real mode imaginary. At ζ = 0 the longitudinal modes have their shift for that direction.", "Wavevectors q are in the reciprocal axes of the conventional cell.", "The values leave out spin–orbit coupling.", "The remaining notes are on the crystal's structure and ground state.", "The gap in r²SCAN+rVV10 is typically 20 to 30% too narrow, by our tests."], "values": {"has_imaginary_modes": false, "highest_frequency_cm-1": 2617, "optical_frequencies_at_gamma_cm-1": [40, 53, 57, 60, 67, 69, 74, 78, 80, 82, 86, 86, 90, 92, 92, 96, 100, 102, 105, 112, 114, 123, 126, 131, 132, 132, 138, 140, 148, 153, 154, 222, 222, 240, 243, 255, 257, 276, 278, 306, 306, 311, 319, 342, 343, 364, 364, 539, 553, 2615, 2617], "frequencies_at_zone_boundary_cm-1": {"q = (0, 0, 1/2)": [26, 33, 34, 40, 53, 59, 60, 66, 69, 71, 79, 80, 81, 85, 89, 92, 94, 96, 99, 100, 105, 107, 108, 113, 114, 116, 124, 131, 132, 135, 145, 149, 163, 163, 222, 223, 246, 254, 258, 262, 278, 278, 303, 308, 309, 341, 342, 345, 365, 366, 539, 554, 2615, 2617], "q = (0, 1/2, 0)": [29, 31, 33, 47, 50, 57, 64, 68, 71, 74, 75, 78, 79, 81, 82, 90, 92, 93, 95, 98, 104, 114, 114, 116, 122, 127, 128, 133, 137, 143, 144, 144, 154, 156, 221, 223, 240, 243, 255, 257, 281, 290, 306, 308, 313, 313, 344, 346, 365, 367, 539, 554, 2615, 2617], "q = (0, 1/2, 1/2)": [30, 38, 42, 42, 56, 61, 63, 68, 70, 72, 75, 76, 78, 84, 87, 90, 92, 96, 99, 101, 105, 108, 109, 110, 115, 119, 125, 130, 136, 145, 145, 148, 156, 157, 221, 224, 246, 251, 256, 257, 276, 288, 306, 309, 315, 322, 345, 347, 362, 366, 538, 554, 2615, 2617], "q = (1/2, 0, 0)": [32, 35, 39, 41, 50, 55, 61, 62, 73, 75, 76, 78, 78, 84, 86, 87, 92, 96, 98, 106, 107, 111, 115, 119, 125, 127, 132, 132, 133, 140, 146, 147, 151, 155, 238, 238, 241, 241, 248, 253, 271, 276, 306, 307, 329, 342, 345, 354, 356, 365, 527, 566, 2615, 2617], "q = (1/2, 1/2, 0)": [36, 40, 43, 45, 51, 56, 57, 59, 65, 76, 77, 80, 84, 86, 89, 90, 93, 94, 99, 101, 106, 111, 117, 121, 123, 123, 131, 133, 138, 139, 147, 148, 150, 152, 237, 238, 240, 244, 250, 251, 274, 276, 306, 309, 326, 336, 347, 349, 355, 368, 527, 566, 2615, 2617], "q = (1/2, 0, 1/2)": [38, 42, 47, 47, 50, 56, 57, 63, 71, 72, 79, 79, 84, 84, 87, 90, 92, 96, 98, 102, 104, 112, 115, 116, 119, 123, 126, 128, 130, 137, 152, 152, 153, 155, 238, 239, 243, 247, 252, 253, 272, 276, 303, 310, 331, 343, 347, 350, 356, 364, 530, 566, 2615, 2617], "q = (1/2, 1/2, 1/2)": [38, 40, 48, 54, 55, 59, 60, 61, 67, 71, 74, 74, 76, 83, 89, 90, 92, 92, 97, 104, 109, 110, 112, 119, 120, 127, 129, 132, 139, 139, 146, 149, 151, 153, 238, 241, 245, 246, 250, 250, 274, 275, 307, 310, 328, 337, 348, 350, 354, 366, 529, 566, 2615, 2617]}, "dispersion_cm-1": {"(ζ, 0, 0)": {"ζ = 0": [0, 0, 0, 40, 53, 57, 60, 67, 69, 74, 78, 81, 84, 86, 86, 92, 92, 93, 96, 101, 105, 106, 112, 114, 123, 126, 131, 132, 133, 138, 148, 150, 154, 158, 222, 229, 240, 243, 255, 258, 276, 278, 306, 311, 319, 339, 343, 348, 364, 364, 539, 553, 2615, 2617], "ζ = 1/4*": [18, 18, 37, 48, 52, 55, 58, 63, 66, 74, 77, 79, 80, 85, 87, 90, 94, 95, 98, 103, 105, 108, 114, 118, 123, 129, 130, 132, 135, 137, 147, 150, 152, 157, 229, 232, 240, 242, 253, 256, 274, 277, 306, 309, 326, 332, 347, 353, 361, 363, 531, 561, 2615, 2617], "ζ = 1/2": [32, 35, 39, 41, 50, 55, 61, 62, 73, 75, 76, 78, 78, 84, 86, 87, 92, 96, 98, 106, 107, 111, 115, 119, 125, 127, 132, 132, 133, 140, 146, 147, 151, 155, 238, 238, 241, 241, 248, 253, 271, 276, 306, 307, 329, 342, 345, 354, 356, 365, 527, 566, 2615, 2617]}, "(0, ζ, 0)": {"ζ = 0": [0, 0, 0, 40, 53, 57, 60, 67, 69, 74, 78, 80, 82, 86, 87, 91, 92, 92, 97, 100, 103, 105, 112, 114, 123, 128, 131, 132, 135, 140, 148, 150, 154, 162, 222, 222, 240, 243, 255, 257, 278, 293, 306, 307, 311, 319, 343, 344, 364, 369, 539, 553, 2615, 2617], "ζ = 1/4*": [17, 19, 37, 39, 51, 57, 61, 66, 70, 73, 77, 80, 81, 84, 86, 89, 90, 91, 98, 99, 104, 110, 113, 114, 123, 128, 131, 132, 134, 142, 147, 148, 153, 158, 221, 223, 240, 243, 255, 257, 279, 292, 307, 308, 310, 317, 343, 345, 365, 368, 539, 553, 2615, 2617], "ζ = 1/2": [29, 31, 33, 47, 50, 57, 64, 68, 71, 74, 75, 78, 79, 81, 82, 90, 92, 93, 95, 98, 104, 114, 114, 116, 122, 127, 128, 133, 137, 143, 144, 144, 154, 156, 221, 223, 240, 243, 255, 257, 281, 290, 306, 308, 313, 313, 344, 346, 365, 367, 539, 554, 2615, 2617]}, "(0, 0, ζ)": {"ζ = 0": [0, 0, 0, 40, 53, 57, 60, 68, 69, 74, 78, 80, 82, 86, 86, 92, 92, 92, 96, 100, 102, 105, 112, 114, 123, 126, 131, 132, 133, 138, 142, 148, 154, 167, 222, 223, 243, 255, 255, 265, 277, 278, 306, 307, 311, 339, 343, 345, 364, 367, 539, 555, 2615, 2617], "ζ = 1/4*": [16, 18, 34, 39, 50, 58, 61, 68, 71, 72, 77, 80, 81, 84, 88, 91, 93, 96, 98, 101, 102, 106, 110, 113, 120, 124, 129, 131, 131, 135, 143, 149, 157, 166, 222, 223, 245, 255, 256, 264, 277, 278, 304, 308, 310, 340, 343, 345, 365, 366, 539, 554, 2615, 2617], "ζ = 1/2": [26, 33, 34, 40, 53, 59, 60, 66, 69, 71, 79, 80, 81, 85, 89, 92, 94, 96, 99, 100, 105, 107, 108, 113, 114, 116, 124, 131, 132, 135, 145, 149, 163, 163, 222, 223, 246, 254, 258, 262, 278, 278, 303, 308, 309, 341, 342, 345, 365, 366, 539, 554, 2615, 2617]}}, "density_of_states": {"bin_width_cm-1": 200, "percent_of_modes": [63, 30, 4, 0, 0, 0, 0, 0, 0, 0, 0, 0, 0, 4]}, "mean_frequency_cm-1": 264, "mean_frequency_by_element_cm-1": {"K": 104, "Cd": 100, "Sb": 125, "H": 1137, "S": 202}, "debye_temperature_of_the_mean_frequency_K": 507, "widest_gap_cm-1": 2048, "branch_groups": [{"branches": 34, "range_cm-1": [0, 168], "kinetic_energy_percent": {"S": 35, "K": 35, "Cd": 15, "Sb": 14}}, {"branches": 6, "range_cm-1": [221, 265], "kinetic_energy_percent": {"S": 84, "Cd": 13}}, {"branches": 2, "range_cm-1": [271, 293], "kinetic_energy_percent": {"S": 86}}, {"branches": 8, "range_cm-1": [303, 370], "kinetic_energy_percent": {"S": 63, "H": 24, "Sb": 12}}, {"branches": 1, "range_cm-1": [527, 539], "kinetic_energy_percent": {"H": 97}}, {"branches": 1, "range_cm-1": [553, 567], "kinetic_energy_percent": {"H": 97}}, {"branches": 2, "range_cm-1": [2615, 2617], "kinetic_energy_percent": {"H": 97}}], "zero_point_energy_meV_per_atom": 49.1, "vibrational_free_energy_meV_per_atom": {"50 K": 48, "100 K": 43, "200 K": 21, "298 K": -10, "600 K": -148, "1000 K": -388}, "vibrational_entropy_J_per_K_mol_atoms": {"50 K": 5.6, "100 K": 14.1, "200 K": 26.6, "298 K": 35.2, "600 K": 51.3, "1000 K": 63.5}, "isochoric_heat_capacity_J_per_K_mol_atoms": {"50 K": 9.0, "100 K": 15.4, "200 K": 20.5, "298 K": 22.2, "600 K": 23.6, "1000 K": 24.2}, "isochoric_specific_heat_at_298_K_J_per_g_K": 0.452, "mean_on_site_force_constant_N_per_m": {"K": 27, "Cd": 101, "Sb": 186, "H": 139, "S": 124}, "rms_displacement_along_one_axis_at_298_K_Å": {"K": 0.169, "Cd": 0.141, "Sb": 0.126, "H": 0.26, "S": 0.152}, "rms_displacement_along_one_axis_at_0_K_Å": {"K": 0.069, "Cd": 0.047, "Sb": 0.043, "H": 0.182, "S": 0.063}, "rms_displacement_by_axis_at_298_K_Å": {"K": {"a": 0.187, "b": 0.16, "c": 0.162}, "Cd": {"a": 0.144, "b": 0.144, "c": 0.136}, "Sb": {"a": 0.131, "b": 0.117, "c": 0.129}, "H": {"a": 0.208, "b": 0.322, "c": 0.236}, "S": {"a": 0.158, "b": 0.152, "c": 0.148}}}, "structure": {"cell": {"a": 7.195, "b": 7.477, "c": 8.756, "alpha": 77.16, "beta": 88.62, "gamma": 87.39}, "sites": [["K", "2i", 0.203, 0.1533, 0.0564], ["K", "2i", 0.2613, 0.8798, 0.5741], ["Cd", "2i", 0.2591, 0.6157, 0.2042], ["Sb", "2i", 0.2605, 0.3786, 0.6146], ["H", "2i", 0.3842, 0.6365, 0.8766], ["S", "2i", 0.0012, 0.1841, 0.7065], ["S", "2i", 0.2064, 0.602, 0.9217], ["S", "2i", 0.3133, 0.2923, 0.362], ["S", "2i", 0.4892, 0.1658, 0.7631]], "relaxed_in": "r²SCAN+rVV10", "starting_structure": "a calculated one from the Open Quantum Materials Database"}, "ground_state": {"method": "r²SCAN+rVV10", "program": "dft", "energy_above_hull_meV_per_atom": 0, "magnetic_order": "none"}, "notes_on_the_results": {"notes": ["The optical frequencies at Γ are without the shift of the longitudinal modes, which takes none above the highest.", "The zone's boundary is listed only where a wave doubles the cell. The softest mode there has 37% of its kinetic energy on Cd, 30% on Sb, 23% on S and 11% on K, and moves the atoms mostly along a. Cd moves furthest."]}, "run_times": {"this_property": ["r²SCAN+rVV10 single point, 244 runs: from 10 s (18 atoms, 4×4×4 k-mesh) to 64 s (36 atoms, 32 k-points) on 16 vCPUs, summing to 2.0 h.", "r²SCAN DFPT permittivity and Born charges with their ground state (18 atoms, 24 k-points, further k-points of its own for the field's response): 34 s on 16 vCPUs (AMD EPYC).", "phonopy, phonon spectrum and thermal properties from given force constants (18 atoms): 6 s on 4 vCPUs (AMD EPYC).", "phonopy, phonon density of states from given force constants (18 atoms): 4 s on 4 vCPUs (AMD EPYC).", "phonopy, phonon dispersion from given force constants (18 atoms): 1 s on 4 vCPUs (AMD EPYC).", "Together these used 32 vCPU-hours."]}}